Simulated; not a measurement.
{"formula": "AgCuCr4Se8", "space_group": "F-43m", "property": "magnetic moments under pressure", "method": {"name": "r²SCAN, from cells of slightly less and more volume with the shape and atoms relaxed, at 0 K", "program": "dft", "known_error": "In our tests of r²SCAN on three strongly magnetic metals, the net moment's fall with pressure was within 12% of the measured one in two of them, but three times too small in YFe₂, and in 29 crystals whose d ln m/d ln V was 1 or more, another meta-GGA found no magnetic order in half, and typically differed by a factor of two in the rest."}, "notes": ["The remaining notes are on the crystal's structure and ground state.", "Without a U, r²SCAN can turn an insulating sulfide or selenide with moments into a metal, as r²SCAN did GaV₄S₈ in our tests, though most such metals had no gap in HSE06 either.", "r²SCAN can give a metal moments that are too large, or that the real one lacks, and can choose the wrong order."], "structure": {"cell": {"a": 10.527}, "sites": [["Ag", "4a", 0, 0, 0], ["Cu", "4c", 0.25, 0.25, 0.25], ["Cr", "16e", 0.6241, 0.6241, 0.6241], ["Se", "16e", 0.3824, 0.3824, 0.3824], ["Se", "16e", 0.8618, 0.8618, 0.8618]], "relaxed_in": "r²SCAN", "starting_structure": "a guess, made by putting other elements into another crystal's structure, and relaxing or resizing it with learned potentials"}, "values": {"log_moment_slope_with_log_volume": 0.6, "hydrostatic_bulk_modulus_GPa": 75.5}, "ground_state": {"method": "r²SCAN", "program": "dft", "energy_above_hull_meV_per_atom": 8, "magnetic_order": "ferromagnetic"}, "notes_on_the_results": {"notes": ["With 2% less and more volume (steps of 0.02 in ln V), and the shape and atoms relaxed, in the same magnetic order, the pressure changes by +1.58 and −1.44 GPa, which is a bulk modulus of 75.5 GPa.", "The integral of the spin density's size, which is 1.07 μB per atom, changes by −1.17% when squeezed and by +1.22% when stretched, so d ln m/d ln V is 0.60. The net moment changes by −0.012 and +0.005 μB per formula unit.", "The remaining notes are on the crystal's structure and ground state.", "The ground state's Fermi level lies about 0.6 eV below a gap of about 0.5 eV, with 2 holes between them for every 14 atoms."]}, "run_times": {"this_property": ["r²SCAN relaxation in a fixed cell, 3 runs (14 atoms, 7×7×7 k-mesh, spin-polarised): from 19 s (1 step) to 37 s (3 steps) on 16 vCPUs (AMD EPYC), summing to 91 s."]}}